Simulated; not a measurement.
{"formula": "RbBrO4", "space_group": "Pnma", "property": "effective masses", "method": {"name": "r²SCAN without spin–orbit coupling or phonons, as the bare bands' conductivity masses, averaged over each edge's carriers at 300 K", "program": "The DFT code and BoltzTraP2 26.3.1", "known_error": "We have no test on bands as narrow as its holes', whose masses depend strongly on the functional, and whose real carriers often hop as small polarons, while in our tests the electrons' masses of 12 semiconductors were 8% off HSE06's."}, "notes": ["A carrier's mass is the harmonic mean over directions.", "The distance to the next band is the least at one k-point, among the states within 0.1 eV of the edge.", "Coordinates of k are in the reciprocal axes of the conventional cell.", "The remaining notes are on the crystal's structure and ground state.", "The gap in r²SCAN is typically 20 to 30% too narrow, by our tests."], "structure": {"cell": {"a": 9.371, "b": 6.01, "c": 7.705}, "sites": [["Rb", "4c", 0.1782, 0.25, 0.1606], ["Br", "4c", 0.0725, 0.25, 0.6853], ["O", "4c", 0.2061, 0.25, 0.5515], ["O", "4c", 0.4225, 0.25, 0.9187], ["O", "8d", 0.0824, 0.0308, 0.8085]], "relaxed_in": "r²SCAN", "starting_structure": "a calculated one from the Materials Cloud three-dimensional crystals database, as copied in the data set Massive Atomic Diversity"}, "values": {"electron_mass_mₑ": 0.84, "electron_masses_by_direction_mₑ": {"along b": 0.78, "along c": 0.83, "along a": 0.93}, "electron_density_of_states_mass_mₑ": 0.81, "effective_density_of_conduction_states_at_300_K_per_cm3": 1.8e+19, "conduction_bottom_at": "Γ", "distance_to_the_next_conduction_band_eV": 0.46, "hole_mass_mₑ": 16, "hole_masses_by_direction_mₑ": {"along b": 12, "along c": 14, "along a": 36}, "hole_density_of_states_mass_mₑ": 20, "effective_density_of_valence_states_at_300_K_per_cm3": 2.2e+21, "valence_top_at": "near k = (0, 0, 0.29)", "distance_to_the_next_valence_band_eV": 0.0}, "ground_state": {"method": "r²SCAN", "program": "dft", "energy_above_hull_meV_per_atom": 253, "magnetic_order": "none"}, "run_times": {"this_property": ["r²SCAN single point with band energies, 5 runs (24 atoms, 24 k-points): from 11 s (bands at 30 k-points) to 30 s (bands at 320 k-points) on 16 vCPUs (AMD EPYC), summing to 97 s.", "r²SCAN single point with band energies (24 atoms, 24 k-points, bands at 1 k-point): 12 s on 4 vCPUs (AMD EPYC).", "BoltzTraP2, band interpolation and Boltzmann transport (24 atoms, 14 bands, 287 irreducible k-points): 7 s on 4 vCPUs (AMD EPYC).", "Together these used 27 vCPU-minutes."]}}